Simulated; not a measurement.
{"material": "ScSi on InGaP₂(110)", "family": "semiconductors under one contact", "design": {"semiconductor": "InGaP2", "face": "(110)", "contact": "ScSi"}, "name": "ScSi on InGaP₂(110)", "semiconductor": "InGaP2", "semiconductor_face": "(110)", "contact": "ScSi", "contact_structure": "CrB type", "contact_space_group": "Cmcm", "spin": "none, so any magnetic order is left out", "terminating_element": null, "segregated_element": null, "method": "Periodic cells of alternating semiconductor and contact, each with two interfaces and its own orientation of the contact, which takes the strain. The learned potential PET-MAD chose each cell's endings and arrangement. Our DFT code then relaxed all but the semiconductor's middle in r²SCAN (PAW, 480 eV). A barrier joins r²SCAN's Fermi level to the bulk's HSE06 band edges through the electrostatic potential in that middle, with spin–orbit coupling in the valence edge. It and the interface energy are means of the cell's two interfaces. The interface energy is against the bulk semiconductor and the strained contact, whose strain energy is the learned potential's, at the chemical potentials given, which are in the middle of any range that is left free, and against the pure element for any added atoms. That with no reservoir has each cell at the potentials that favour it least, of those that the two crystals allow with the difference between the two mixed elements held as given. A relaxation has settled once its forces are under 0.12 eV/Å and the next step promises under 0.03 eV, or once they are under 0.35 eV/Å and two steps have gained under 0.03 eV.", "check_against_measurements": {"summary": "The calculated electron barriers were compared with 84 published values, for cleanly laid metals and a few silicides on 16 semiconductors, and their difference between two semiconductors under one contact was 0.42 eV off (root mean square), or 0.38 eV without two partly finished cases. Diamond, SiC, GaN and ZnO were then set aside, as their barriers had been 0.6 to 1.2 eV off in separate checks of changing the contact, and on the other eleven it was 0.30 eV off, against 0.58 eV for predicting none, with barriers that were 0.16 eV too low on average, and nearly 0.4 eV on ZnS, ZnTe and CdTe. The difference between two contacts on one III–V crystal was worse than predicting none, and so was that between two nitrides or other such compounds on Si or Ge. On Ge, counting a later comparison, six of the seven contacts that were calculated under 0.35 eV measure 0.49 to 0.60. The ordered alloys, InAs, GaSb, AlSb, AlP, BP, BAs, BeTe, CdSe, the polar faces of CdS, compound contacts on any of these but Si and Ge, hole barriers, interface energies and the effect of changing the face are unchecked.", "properties": {"electron barrier": {"bar": "missed, with an error in a change of 0.42 eV, against a bar of 0.40 and 1.50 for predicting no change, once two partly finished cases are counted", "least_change_taken_as_resolved": "0.45 eV"}}, "failed": {"a barrier's change between two contacts on one III–V crystal": "an error in a change of 0.22 eV, against a bar of 0.40 and 0.17 for predicting no change", "a barrier's change between two nitrides or other such compounds on Si or Ge": "an error in a change of 0.36 eV, against a bar of 0.40 and 0.26 for predicting no change"}}, "notes": ["every interface is clean and at 0 K; the search lets the outer 3 to 4 Å of each crystal mix, which for a reactive metal can take up most or all of the contact, as that may be only 11 Å thick", "the search is short and can miss the lowest arrangement, and the barriers have no image lowering or band bending", "the k-mesh is shifted to leave out the zone's centre, so states at a band's very edge aren't sampled; a negative barrier means that the Fermi level lies in the band, and its size is rough", "VASP supplied the band edges' small steps from the k-mesh to the true extrema, and the spin–orbit shift", "the two mixed elements' chemical potentials differ as the energies of formation of InP and GaP do, or as nearly as the contact allows", "InGaP₂ is an ordered crystal, which stands for the alloy with equal parts"], "caution": "Some of these results are doubtful; see the notes after them.", "electron_barrier_eV": 0.65, "hole_barrier_eV": 1.08, "hse06_band_gap_eV": 1.73, "interface_energy_J_per_m2": 0.16, "interface_energy_with_no_reservoir_J_per_m2": 0.84, "values_are": "means over the cells", "cells_without_a_result": 0, "barrier_standard_error_eV": 0.15, "barrier_standard_error_is": "from these cells' scatter", "chemical_potentials_against_the_elements_eV": {"In": -0.35, "Ga": -0.64, "P": -0.35, "Sc": -0.89, "Si": -0.89}, "cells": [{"contact_face": "(010)", "contact_strains_percent": [4.0, 0.3], "area_angstrom2": 91.5, "formula": "Ga24In23P52Sc34Si28", "electron_barrier_eV": 0.5, "hole_barrier_eV": 1.23, "interface_energy_J_per_m2": 0.15, "k_mesh": [4, 2, 1], "largest_force_eV_per_angstrom": 0.054, "relaxation_settled": true, "thickest_mixed_layer_angstrom": 1.6, "contact_atoms": 62, "contact_atoms_over_3.6_angstrom_from_the_semiconductors": 37, "structure_from_the_learned_potential": {"lattice_angstrom": [[8.004, 0.0, 0.0], [0.0, 11.427, 0.0], [1.996, -2.498, 37.656]], "species": ["Sc", "Sc", "Sc", "Sc", "Sc", "Sc", "Sc", "Sc", "Si", "Si", "Sc", "Sc", "Si", "Si", "Sc", "Sc", "P", "P", "P", "P", "Sc", "P", "P", "P", "P", "Ga", "Ga", "Ga", "Ga", "In", "In", "In", "In", "P", "P", "P", "P", "Ga", "P", "Ga", "P", "Ga", "P", "Ga", "P", "P", "In", "P", "In", "P", "In", "P", "In", "Ga", "P", "Ga", "P", "Ga", "P", "Ga", "P", "P", "In", "P", "In", "P", "In", "P", "In", "Ga", "P", "Ga", "P", "Ga", "P", "Ga", "P", "P", "In", "P", "In", "P", "In", "P", "In", "Ga", "P", "Ga", "P", "Ga", "P", "Ga", "P", "P", "P", "P", "P", "In", "In", "In", "In", "Ga", "Ga", "Ga", "Ga", "P", "P", "P", "P", "P", "P", "P", "P", "Sc", "In", "In", "Sc", "In", "Sc", "Sc", "Sc", "Sc", "Sc", "Sc", "Sc", "Si", "Si", "Si", "Si", "Si", "Si", "Si", "Si", "Si", "Si", "Si", "Si", "Sc", "Sc", "Sc", "Sc", "Sc", "Sc", "Sc", "Sc", "Sc", "Sc", "Sc", "Sc", "Si", "Si", "Si", "Si", "Si", "Si", "Si", "Si", "Si", "Si", "Si", "Si"], "cartesian_positions_angstrom": [[3.999, 0.941, -15.617], [8.007, 0.942, -15.618], [3.994, 8.579, -15.516], [8.014, 8.578, -15.515], [4.007, 4.751, -15.231], [8.002, 4.751, -15.231], [6.002, 10.603, -13.562], [1.998, 10.478, -13.46], [3.993, 0.981, -13.032], [0.008, 0.982, -13.032], [2.0, 6.627, -12.846], [6.005, 6.616, -12.836], [4.08, 8.573, -12.858], [7.931, 8.573, -12.857], [2.003, 2.836, -12.666], [6.004, 2.828, -12.659], [8.002, 4.728, -12.452], [4.004, 4.73, -12.453], [0.033, 10.543, -11.757], [3.955, 10.542, -11.757], [5.996, 9.322, -10.826], [2.005, 7.079, -10.24], [6.007, 1.547, -10.137], [2.007, 1.608, -10.127], [6.009, 6.91, -10.048], [0.075, 5.695, -10.081], [3.934, 5.697, -10.081], [0.042, 0.344, -9.716], [3.97, 0.344, -9.716], [2.009, 8.494, -8.105], [6.006, 2.907, -8.009], [2.005, 2.919, -7.98], [6.012, 8.545, -7.909], [4.003, 4.439, -8.02], [8.01, 4.438, -8.021], [3.991, 10.118, -8.001], [0.027, 10.119, -8.0], [8.004, 0.0, -6.003], [6.003, 7.021, -6.003], [8.004, 5.714, -6.003], [6.003, 1.308, -6.003], [4.002, 0.0, -6.003], [2.001, 7.021, -6.003], [4.002, 5.714, -6.003], [2.001, 1.308, -6.003], [8.004, 10.119, -4.002], [6.003, 8.57, -4.002], [8.004, 4.406, -4.002], [6.003, 2.857, -4.002], [4.002, 10.119, -4.002], [2.001, 8.57, -4.002], [4.002, 4.406, -4.002], [2.001, 2.857, -4.002], [8.004, 0.0, -2.001], [6.003, 7.021, -2.001], [8.004, 5.714, -2.001], [6.003, 1.308, -2.001], [4.002, 0.0, -2.001], [2.001, 7.021, -2.001], [4.002, 5.714, -2.001], [2.001, 1.308, -2.001], [8.004, 10.119, 0.0], [6.003, 8.57, 0.0], [8.004, 4.406, 0.0], [6.003, 2.857, 0.0], [4.002, 10.119, 0.0], [2.001, 8.57, 0.0], [4.002, 4.406, 0.0], [2.001, 2.857, 0.0], [8.004, 0.0, 2.001], [6.003, 7.021, 2.001], [8.004, 5.714, 2.001], [6.003, 1.308, 2.001], [4.002, 0.0, 2.001], [2.001, 7.021, 2.001], [4.002, 5.714, 2.001], [2.001, 1.308, 2.001], [8.004, 10.119, 4.002], [6.003, 8.57, 4.002], [8.004, 4.406, 4.002], [6.003, 2.857, 4.002], [4.002, 10.119, 4.002], [2.001, 8.57, 4.002], [4.002, 4.406, 4.002], [2.001, 2.857, 4.002], [8.004, 0.0, 6.003], [6.003, 7.021, 6.003], [8.004, 5.714, 6.003], [6.003, 1.308, 6.003], [4.002, 0.0, 6.003], [2.001, 7.021, 6.003], [4.002, 5.714, 6.003], [2.001, 1.308, 6.003], [3.986, 4.393, 7.964], [0.006, 4.382, 7.965], [4.003, 10.078, 7.983], [7.996, 10.121, 8.016], [1.983, 8.58, 7.99], [6.016, 8.566, 8.002], [5.992, 2.858, 8.023], [1.998, 2.819, 8.035], [3.994, 5.738, 9.88], [0.021, 5.66, 9.924], [3.981, 11.412, 9.919], [0.003, 11.472, 9.97], [5.981, 1.306, 10.001], [2.014, 1.316, 10.041], [1.989, 7.085, 10.085], [6.024, 7.052, 10.098], [3.966, 4.32, 11.874], [0.06, 4.216, 11.907], [4.002, 10.449, 12.102], [7.989, 10.513, 12.13], [2.059, 2.529, 12.298], [6.014, 8.89, 12.312], [1.973, 8.94, 12.325], [6.04, 5.811, 12.393], [5.377, 1.968, 12.402], [1.978, 5.928, 12.411], [4.002, 0.322, 14.483], [7.984, 0.313, 14.506], [-0.006, 4.148, 14.568], [3.998, 7.99, 14.523], [7.995, 7.978, 14.529], [4.009, 4.153, 14.583], [1.991, 2.23, 15.072], [6.001, 6.02, 15.13], [1.999, 6.037, 15.145], [6.025, 2.256, 15.251], [5.996, 9.901, 15.23], [1.993, 9.896, 15.227], [1.999, 4.146, 16.716], [6.006, 4.186, 16.771], [1.998, 7.953, 16.671], [5.998, 7.95, 16.666], [1.997, 0.382, 16.718], [6.002, 0.353, 16.769], [8.009, 6.052, 17.301], [3.993, 6.054, 17.302], [8.005, 9.875, 17.267], [3.992, 9.876, 17.27], [8.011, 2.255, 17.359], [4.002, 2.253, 17.341], [2.0, 4.116, 19.521], [6.0, 4.123, 19.54], [2.0, 7.944, 19.391], [5.998, 7.944, 19.387], [1.999, 0.417, 19.507], [6.0, 0.412, 19.526], [0.0, 6.01, 20.043], [3.998, 6.018, 20.041], [-0.001, 9.916, 19.991], [3.999, 9.909, 19.998], [-0.001, 2.27, 20.197], [4.0, 2.267, 20.189], [8.001, 4.148, 21.785], [3.996, 4.137, 21.767], [8.0, 7.968, 21.434], [3.997, 7.965, 21.467], [8.001, 0.381, 21.734], [3.996, 0.388, 21.732]]}, "structure_relaxed_in_r2scan": {"lattice_angstrom": [[8.004, 0.0, 0.0], [0.0, 11.427, 0.0], [1.996, -2.51, 37.653]], "species": ["Sc", "Sc", "Sc", "Sc", "Sc", "Sc", "Sc", "Sc", "Si", "Si", "Sc", "Sc", "Si", "Si", "Sc", "Sc", "P", "P", "P", "P", "Sc", "P", "P", "P", "P", "Ga", "Ga", "Ga", "Ga", "In", "In", "In", "In", "P", "P", "P", "P", "Ga", "P", "Ga", "P", "Ga", "P", "Ga", "P", "P", "In", "P", "In", "P", "In", "P", "In", "Ga", "P", "Ga", "P", "Ga", "P", "Ga", "P", "P", "In", "P", "In", "P", "In", "P", "In", "Ga", "P", "Ga", "P", "Ga", "P", "Ga", "P", "P", "In", "P", "In", "P", "In", "P", "In", "Ga", "P", "Ga", "P", "Ga", "P", "Ga", "P", "P", "P", "P", "P", "In", "In", "In", "In", "Ga", "Ga", "Ga", "Ga", "P", "P", "P", "P", "P", "P", "P", "P", "Sc", "In", "In", "Sc", "In", "Sc", "Sc", "Sc", "Sc", "Sc", "Sc", "Sc", "Si", "Si", "Si", "Si", "Si", "Si", "Si", "Si", "Si", "Si", "Si", "Si", "Sc", "Sc", "Sc", "Sc", "Sc", "Sc", "Sc", "Sc", "Sc", "Sc", "Sc", "Sc", "Si", "Si", "Si", "Si", "Si", "Si", "Si", "Si", "Si", "Si", "Si", "Si"], "cartesian_positions_angstrom": [[3.997, 0.939, -15.614], [8.01, 0.943, -15.612], [3.995, 8.596, -15.54], [8.012, 8.592, -15.54], [4.017, 4.762, -15.257], [7.992, 4.76, -15.258], [6.002, 10.578, -13.565], [1.999, 10.506, -13.45], [4.018, 1.006, -13.011], [-0.014, 1.005, -13.01], [2.002, 6.622, -12.856], [6.004, 6.656, -12.922], [4.045, 8.576, -12.872], [7.962, 8.575, -12.872], [2.001, 2.834, -12.691], [6.004, 2.859, -12.653], [8.011, 4.738, -12.444], [3.998, 4.738, -12.444], [0.021, 10.548, -11.757], [3.977, 10.549, -11.758], [6.0, 9.259, -10.865], [2.003, 7.057, -10.223], [6.006, 1.579, -10.131], [2.003, 1.62, -10.126], [6.005, 6.877, -10.041], [0.079, 5.68, -10.076], [3.927, 5.68, -10.076], [0.03, 0.356, -9.712], [3.978, 0.357, -9.712], [2.004, 8.508, -8.121], [6.004, 2.909, -8.005], [2.002, 2.916, -7.982], [6.006, 8.521, -7.94], [4.0, 4.435, -8.001], [8.009, 4.435, -8.001], [3.998, 10.119, -7.998], [0.01, 10.119, -7.997], [8.004, 0.0, -6.003], [6.003, 7.021, -6.003], [8.004, 5.714, -6.003], [6.003, 1.308, -6.003], [4.002, 0.0, -6.003], [2.001, 7.021, -6.003], [4.002, 5.714, -6.003], [2.001, 1.308, -6.003], [8.004, 10.119, -4.002], [6.003, 8.57, -4.002], [8.004, 4.406, -4.002], [6.003, 2.857, -4.002], [4.002, 10.119, -4.002], [2.001, 8.57, -4.002], [4.002, 4.406, -4.002], [2.001, 2.857, -4.002], [8.004, 0.0, -2.001], [6.003, 7.021, -2.001], [8.004, 5.714, -2.001], [6.003, 1.308, -2.001], [4.002, 0.0, -2.001], [2.001, 7.021, -2.001], [4.002, 5.714, -2.001], [2.001, 1.308, -2.001], [8.004, 10.119, 0.0], [6.003, 8.57, 0.0], [8.004, 4.406, 0.0], [6.003, 2.857, 0.0], [4.002, 10.119, 0.0], [2.001, 8.57, 0.0], [4.002, 4.406, 0.0], [2.001, 2.857, 0.0], [8.004, 0.0, 2.001], [6.003, 7.021, 2.001], [8.004, 5.714, 2.001], [6.003, 1.308, 2.001], [4.002, 0.0, 2.001], [2.001, 7.021, 2.001], [4.002, 5.714, 2.001], [2.001, 1.308, 2.001], [8.004, 10.119, 4.002], [6.003, 8.57, 4.002], [8.004, 4.406, 4.002], [6.003, 2.857, 4.002], [4.002, 10.119, 4.002], [2.001, 8.57, 4.002], [4.002, 4.406, 4.002], [2.001, 2.857, 4.002], [8.004, 0.0, 6.003], [6.003, 7.021, 6.003], [8.004, 5.714, 6.003], [6.003, 1.308, 6.003], [4.002, 0.0, 6.003], [2.001, 7.021, 6.003], [4.002, 5.714, 6.003], [2.001, 1.308, 6.003], [3.988, 4.392, 7.958], [0.004, 4.369, 7.952], [4.009, 10.08, 7.979], [7.993, 10.128, 8.01], [1.983, 8.585, 7.999], [6.018, 8.565, 8.009], [5.987, 2.852, 8.05], [2.005, 2.825, 8.042], [3.986, 5.739, 9.887], [0.032, 5.647, 9.92], [4.004, 11.403, 9.943], [0.01, 11.486, 9.981], [5.988, 1.319, 10.049], [2.03, 1.307, 10.028], [1.989, 7.082, 10.069], [6.023, 7.034, 10.07], [3.94, 4.338, 11.873], [0.058, 4.219, 11.894], [4.019, 10.426, 12.117], [7.994, 10.535, 12.125], [2.048, 2.54, 12.299], [6.045, 8.853, 12.298], [1.959, 8.933, 12.314], [6.04, 5.819, 12.362], [5.313, 2.038, 12.433], [1.964, 5.954, 12.41], [3.982, 0.324, 14.499], [8.001, 0.309, 14.52], [-0.007, 4.179, 14.57], [3.989, 8.014, 14.5], [8.002, 7.997, 14.521], [3.995, 4.179, 14.586], [1.983, 2.241, 15.06], [5.993, 6.03, 15.13], [1.996, 6.048, 15.155], [6.027, 2.251, 15.2], [5.993, 9.907, 15.187], [1.99, 9.903, 15.209], [1.998, 4.144, 16.734], [6.007, 4.176, 16.769], [2.006, 7.969, 16.671], [5.996, 7.967, 16.652], [1.992, 0.376, 16.722], [6.001, 0.353, 16.747], [8.004, 6.043, 17.285], [4.0, 6.045, 17.282], [8.001, 9.884, 17.264], [3.995, 9.9, 17.26], [8.006, 2.258, 17.322], [4.005, 2.253, 17.293], [1.998, 4.113, 19.539], [5.996, 4.124, 19.556], [1.999, 7.971, 19.397], [5.992, 7.96, 19.387], [1.993, 0.421, 19.519], [6.002, 0.416, 19.531], [-0.004, 6.022, 20.013], [3.993, 6.036, 20.014], [-0.004, 9.91, 19.973], [3.996, 9.919, 19.993], [-0.008, 2.265, 20.183], [4.002, 2.264, 20.178], [8.0, 4.142, 21.804], [3.998, 4.134, 21.775], [8.0, 7.975, 21.447], [3.996, 7.974, 21.487], [7.999, 0.373, 21.741], [3.997, 0.376, 21.745]]}}, {"contact_face": "(130)", "contact_strains_percent": [4.0, 3.1], "area_angstrom2": 91.5, "formula": "Ga24In24P52Sc36Si28", "electron_barrier_eV": 0.8, "hole_barrier_eV": 0.93, "interface_energy_J_per_m2": 0.16, "rough_electron_barriers_at_the_semiconductors_upper_and_lower_faces_from_the_field_in_its_middle_eV": [0.86, 0.75], "k_mesh": [4, 2, 1], "largest_force_eV_per_angstrom": 0.054, "relaxation_settled": true, "thickest_mixed_layer_angstrom": 1.3, "contact_atoms": 64, "contact_atoms_over_3.6_angstrom_from_the_semiconductors": 37, "structure_from_the_learned_potential": {"lattice_angstrom": [[8.004, 0.0, 0.0], [0.0, 11.427, 0.0], [-3.644, 3.585, 38.31]], "species": ["Si", "Si", "Si", "Sc", "Sc", "Sc", "Sc", "Sc", "Sc", "Si", "Si", "Si", "Si", "P", "Si", "Sc", "Sc", "Sc", "Sc", "Sc", "Sc", "In", "P", "In", "P", "P", "P", "P", "P", "P", "Ga", "Ga", "Ga", "Ga", "In", "In", "In", "In", "P", "P", "P", "P", "Ga", "P", "Ga", "P", "Ga", "P", "Ga", "P", "P", "In", "P", "In", "P", "In", "P", "In", "Ga", "P", "Ga", "P", "Ga", "P", "Ga", "P", "P", "In", "P", "In", "P", "In", "P", "In", "Ga", "P", "Ga", "P", "Ga", "P", "Ga", "P", "P", "In", "P", "In", "P", "In", "P", "In", "Ga", "P", "Ga", "P", "Ga", "P", "Ga", "P", "P", "P", "P", "P", "In", "In", "In", "In", "Ga", "Ga", "Ga", "P", "Ga", "P", "P", "P", "P", "P", "In", "In", "P", "Sc", "Sc", "Sc", "Sc", "Sc", "Sc", "Si", "Si", "P", "Si", "Si", "Si", "Sc", "Sc", "Sc", "Sc", "Sc", "Sc", "Si", "Si", "Si", "Si", "Si", "Si", "Sc", "Sc", "Sc", "Sc", "Sc", "Sc", "Si", "Si", "Si", "Si", "Si", "Si", "Sc", "Sc", "Sc", "Sc", "Sc", "Sc", "Si", "Si", "Si"], "cartesian_positions_angstrom": [[5.005, 7.961, -16.068], [5.034, 0.331, -16.062], [5.036, 4.096, -15.91], [2.132, 4.125, -15.623], [2.055, 0.332, -15.622], [2.062, 7.867, -15.558], [6.95, 6.106, -15.334], [7.054, 9.858, -15.161], [7.0, 2.164, -15.079], [3.952, 9.842, -14.969], [4.009, 2.166, -14.782], [4.154, 6.079, -14.65], [0.224, 4.293, -13.812], [0.314, 0.332, -13.667], [0.072, 7.76, -13.516], [5.149, 11.513, -13.208], [5.102, 8.221, -13.133], [2.005, 9.776, -12.897], [1.942, 2.388, -12.593], [2.063, 5.966, -12.567], [6.146, 5.559, -12.334], [5.979, 2.622, -12.189], [3.908, 4.219, -11.849], [7.257, 9.734, -11.857], [0.193, 4.084, -11.545], [4.077, 9.927, -11.528], [5.966, 7.109, -10.292], [2.052, 7.164, -10.223], [2.016, 1.284, -10.159], [6.027, 1.23, -9.989], [3.961, 5.687, -9.924], [0.081, 5.862, -9.869], [0.073, 11.36, -9.888], [3.978, 11.429, -9.78], [1.986, 2.803, -8.093], [6.004, 8.531, -8.06], [6.007, 2.87, -8.029], [2.017, 8.537, -8.04], [0.012, 4.42, -7.989], [3.982, 4.383, -7.96], [8.013, 10.065, -7.94], [4.011, 10.066, -7.897], [8.004, 0.0, -6.003], [6.003, 7.021, -6.003], [8.004, 5.714, -6.003], [6.003, 1.308, -6.003], [4.002, 0.0, -6.003], [2.001, 7.021, -6.003], [4.002, 5.714, -6.003], [2.001, 1.308, -6.003], [8.004, 10.119, -4.002], [6.003, 8.57, -4.002], [8.004, 4.406, -4.002], [6.003, 2.857, -4.002], [4.002, 10.119, -4.002], [2.001, 8.57, -4.002], [4.002, 4.406, -4.002], [2.001, 2.857, -4.002], [8.004, 0.0, -2.001], [6.003, 7.021, -2.001], [8.004, 5.714, -2.001], [6.003, 1.308, -2.001], [4.002, 0.0, -2.001], [2.001, 7.021, -2.001], [4.002, 5.714, -2.001], [2.001, 1.308, -2.001], [8.004, 10.119, 0.0], [6.003, 8.57, 0.0], [8.004, 4.406, 0.0], [6.003, 2.857, 0.0], [4.002, 10.119, 0.0], [2.001, 8.57, 0.0], [4.002, 4.406, 0.0], [2.001, 2.857, 0.0], [8.004, 0.0, 2.001], [6.003, 7.021, 2.001], [8.004, 5.714, 2.001], [6.003, 1.308, 2.001], [4.002, 0.0, 2.001], [2.001, 7.021, 2.001], [4.002, 5.714, 2.001], [2.001, 1.308, 2.001], [8.004, 10.119, 4.002], [6.003, 8.57, 4.002], [8.004, 4.406, 4.002], [6.003, 2.857, 4.002], [4.002, 10.119, 4.002], [2.001, 8.57, 4.002], [4.002, 4.406, 4.002], [2.001, 2.857, 4.002], [8.004, 0.0, 6.003], [6.003, 7.021, 6.003], [8.004, 5.714, 6.003], [6.003, 1.308, 6.003], [4.002, 0.0, 6.003], [2.001, 7.021, 6.003], [4.002, 5.714, 6.003], [2.001, 1.308, 6.003], [4.011, 4.23, 7.806], [8.005, 4.363, 7.897], [0.033, 10.136, 7.978], [3.955, 10.158, 8.084], [5.981, 8.636, 8.023], [1.976, 2.786, 8.056], [6.063, 2.779, 8.068], [1.99, 8.495, 8.131], [3.869, 5.5, 9.701], [7.948, 5.649, 9.835], [0.111, 11.49, 9.933], [5.827, 6.898, 9.911], [4.076, 11.636, 9.97], [1.993, 6.865, 10.157], [6.109, 1.414, 10.237], [2.049, 1.538, 10.332], [0.665, 9.77, 11.449], [7.695, 4.086, 11.555], [4.79, 3.902, 11.715], [4.888, 7.752, 12.121], [4.824, 10.867, 12.22], [2.145, 11.526, 12.627], [1.795, 7.804, 12.641], [1.917, 3.661, 12.668], [6.634, 1.902, 12.907], [6.901, 9.658, 13.182], [6.843, 5.77, 13.225], [3.694, 5.772, 13.546], [3.685, 9.526, 13.684], [3.724, 2.042, 13.73], [7.979, 11.6, 14.754], [7.99, 7.7, 14.836], [7.934, 3.83, 14.838], [4.915, 11.546, 15.11], [4.937, 3.89, 15.158], [4.992, 7.644, 15.208], [1.886, 5.794, 15.565], [1.91, 1.994, 15.598], [1.866, 9.638, 15.633], [6.903, 1.97, 15.996], [6.931, 9.632, 16.013], [6.941, 5.79, 16.048], [3.1, 7.706, 17.31], [3.114, 11.516, 17.299], [3.104, 3.91, 17.3], [0.108, 7.716, 17.738], [0.109, 11.517, 17.719], [0.102, 3.885, 17.728], [5.065, 5.806, 18.093], [5.073, 9.609, 18.076], [5.07, 1.986, 18.078], [2.074, 5.809, 18.502], [2.084, 9.611, 18.516], [2.092, 1.998, 18.486], [6.24, 7.706, 19.803], [6.259, 11.505, 19.802], [6.236, 3.903, 19.805], [3.24, 7.698, 20.25], [3.266, 11.528, 20.208], [3.26, 3.902, 20.214], [0.202, 5.819, 20.581], [0.241, 9.58, 20.621], [0.197, 1.998, 20.515], [5.205, 5.812, 21.014], [5.252, 9.61, 20.989], [5.224, 1.981, 21.002]]}, "structure_relaxed_in_r2scan": {"lattice_angstrom": [[8.004, 0.0, 0.0], [0.0, 11.427, 0.0], [-3.598, 3.568, 38.338]], "species": ["Si", "Si", "Si", "Sc", "Sc", "Sc", "Sc", "Sc", "Sc", "Si", "Si", "Si", "Si", "P", "Si", "Sc", "Sc", "Sc", "Sc", "Sc", "Sc", "In", "P", "In", "P", "P", "P", "P", "P", "P", "Ga", "Ga", "Ga", "Ga", "In", "In", "In", "In", "P", "P", "P", "P", "Ga", "P", "Ga", "P", "Ga", "P", "Ga", "P", "P", "In", "P", "In", "P", "In", "P", "In", "Ga", "P", "Ga", "P", "Ga", "P", "Ga", "P", "P", "In", "P", "In", "P", "In", "P", "In", "Ga", "P", "Ga", "P", "Ga", "P", "Ga", "P", "P", "In", "P", "In", "P", "In", "P", "In", "Ga", "P", "Ga", "P", "Ga", "P", "Ga", "P", "P", "P", "P", "P", "In", "In", "In", "In", "Ga", "Ga", "Ga", "P", "Ga", "P", "P", "P", "P", "P", "In", "In", "P", "Sc", "Sc", "Sc", "Sc", "Sc", "Sc", "Si", "Si", "P", "Si", "Si", "Si", "Sc", "Sc", "Sc", "Sc", "Sc", "Sc", "Si", "Si", "Si", "Si", "Si", "Si", "Sc", "Sc", "Sc", "Sc", "Sc", "Sc", "Si", "Si", "Si", "Si", "Si", "Si", "Sc", "Sc", "Sc", "Sc", "Sc", "Sc", "Si", "Si", "Si"], "cartesian_positions_angstrom": [[4.986, 7.962, -16.084], [5.024, 0.34, -16.086], [4.994, 4.131, -15.944], [2.118, 4.129, -15.656], [2.043, 0.34, -15.655], [2.031, 7.891, -15.6], [6.946, 6.133, -15.319], [7.036, 9.874, -15.189], [6.964, 2.162, -15.1], [3.927, 9.855, -14.97], [3.993, 2.188, -14.781], [4.127, 6.094, -14.673], [0.211, 4.256, -13.83], [0.303, 0.345, -13.668], [0.05, 7.797, -13.526], [5.094, 11.534, -13.234], [5.101, 8.211, -13.157], [2.007, 9.794, -12.92], [1.969, 2.396, -12.611], [2.019, 5.972, -12.589], [6.205, 5.55, -12.333], [6.018, 2.612, -12.18], [3.905, 4.243, -11.866], [7.234, 9.775, -11.883], [0.209, 4.073, -11.537], [4.09, 9.919, -11.527], [5.966, 7.091, -10.274], [2.064, 7.16, -10.214], [2.022, 1.271, -10.16], [6.033, 1.23, -9.984], [3.958, 5.668, -9.932], [0.095, 5.857, -9.876], [0.072, 11.338, -9.904], [3.993, 11.425, -9.785], [1.986, 2.794, -8.106], [6.007, 8.519, -8.07], [6.009, 2.873, -8.037], [2.016, 8.534, -8.045], [0.018, 4.422, -7.988], [3.98, 4.379, -7.96], [8.012, 10.058, -7.935], [4.013, 10.06, -7.891], [8.004, 0.0, -6.003], [6.003, 7.021, -6.003], [8.004, 5.714, -6.003], [6.003, 1.308, -6.003], [4.002, 0.0, -6.003], [2.001, 7.021, -6.003], [4.002, 5.714, -6.003], [2.001, 1.308, -6.003], [8.004, 10.119, -4.002], [6.003, 8.57, -4.002], [8.004, 4.406, -4.002], [6.003, 2.857, -4.002], [4.002, 10.119, -4.002], [2.001, 8.57, -4.002], [4.002, 4.406, -4.002], [2.001, 2.857, -4.002], [8.004, 0.0, -2.001], [6.003, 7.021, -2.001], [8.004, 5.714, -2.001], [6.003, 1.308, -2.001], [4.002, 0.0, -2.001], [2.001, 7.021, -2.001], [4.002, 5.714, -2.001], [2.001, 1.308, -2.001], [8.004, 10.119, 0.0], [6.003, 8.57, 0.0], [8.004, 4.406, 0.0], [6.003, 2.857, 0.0], [4.002, 10.119, 0.0], [2.001, 8.57, 0.0], [4.002, 4.406, 0.0], [2.001, 2.857, 0.0], [8.004, 0.0, 2.001], [6.003, 7.021, 2.001], [8.004, 5.714, 2.001], [6.003, 1.308, 2.001], [4.002, 0.0, 2.001], [2.001, 7.021, 2.001], [4.002, 5.714, 2.001], [2.001, 1.308, 2.001], [8.004, 10.119, 4.002], [6.003, 8.57, 4.002], [8.004, 4.406, 4.002], [6.003, 2.857, 4.002], [4.002, 10.119, 4.002], [2.001, 8.57, 4.002], [4.002, 4.406, 4.002], [2.001, 2.857, 4.002], [8.004, 0.0, 6.003], [6.003, 7.021, 6.003], [8.004, 5.714, 6.003], [6.003, 1.308, 6.003], [4.002, 0.0, 6.003], [2.001, 7.021, 6.003], [4.002, 5.714, 6.003], [2.001, 1.308, 6.003], [4.005, 4.237, 7.81], [8.007, 4.366, 7.897], [0.02, 10.126, 7.962], [3.94, 10.163, 8.084], [5.963, 8.632, 8.036], [1.974, 2.788, 8.063], [6.059, 2.787, 8.065], [1.987, 8.493, 8.138], [3.895, 5.493, 9.731], [7.938, 5.659, 9.846], [0.108, 11.476, 9.922], [5.842, 6.909, 9.937], [4.06, 11.651, 9.985], [2.001, 6.867, 10.15], [6.093, 1.422, 10.217], [2.027, 1.547, 10.336], [0.637, 9.775, 11.448], [7.646, 4.081, 11.548], [4.814, 3.923, 11.737], [4.858, 7.746, 12.144], [4.829, 10.902, 12.253], [2.124, 11.506, 12.655], [1.814, 7.817, 12.636], [1.918, 3.677, 12.637], [6.659, 1.911, 12.924], [6.878, 9.661, 13.197], [6.828, 5.765, 13.24], [3.697, 5.764, 13.567], [3.686, 9.546, 13.699], [3.725, 2.033, 13.686], [7.995, 11.566, 14.763], [7.995, 7.71, 14.835], [7.964, 3.842, 14.814], [4.937, 11.563, 15.116], [4.946, 3.859, 15.154], [5.002, 7.648, 15.218], [1.903, 5.807, 15.595], [1.922, 1.984, 15.59], [1.871, 9.619, 15.66], [6.908, 1.979, 16.004], [6.926, 9.632, 16.028], [6.936, 5.776, 16.053], [3.1, 7.703, 17.32], [3.124, 11.512, 17.288], [3.116, 3.898, 17.289], [0.123, 7.705, 17.725], [0.136, 11.532, 17.706], [0.134, 3.882, 17.706], [5.06, 5.805, 18.124], [5.056, 9.604, 18.108], [5.067, 1.989, 18.098], [2.077, 5.8, 18.528], [2.087, 9.612, 18.54], [2.097, 1.992, 18.497], [6.253, 7.704, 19.802], [6.266, 11.504, 19.79], [6.254, 3.897, 19.792], [3.268, 7.691, 20.254], [3.282, 11.529, 20.199], [3.285, 3.897, 20.2], [0.204, 5.814, 20.602], [0.23, 9.595, 20.625], [0.2, 1.995, 20.548], [5.218, 5.795, 21.043], [5.263, 9.614, 21.018], [5.23, 1.978, 21.01]]}}], "notes_on_the_results": {"notes": ["in cells 1 and 2 the two interfaces together are rich in the semiconductor's anions, as the search could choose among a face's endings and add atoms; a real contact with fewer to draw on could have another barrier", "in 1 of its 2 cells the two crystals have mixed, so the interface isn't abrupt: the barrier there is that of the mixed layer found, and not of the contact's own crystal and face, and the interface energy includes the heat of that reaction, as far as this thin cell and short search let it go", "the search could add or remove atoms at the chemical potentials given, as if from a reservoir, and the interface energy includes what that gained; had the two crystals been their only source, with pure elements left over or the alloy's proportions shifted, the same cells would give 0.84 J/m², or less if those elements reacted in turn"]}, "run_times": ["structure search with the learned potential PET-MAD, 2 runs (161 to 164 atoms): 1,044 to 1,218 s each on 16 vCPUs (AMD EPYC).", "r²SCAN relaxation in our DFT code, 2 runs (161 to 164 atoms): 123 s each on 16 vCPUs (AMD EPYC).", "r²SCAN single point in our DFT code (161 atoms): 623 s on 16 vCPUs (AMD EPYC).", "r²SCAN single point in our DFT code (164 atoms): 131 s on 16 vCPUs (AMD EPYC)."]}